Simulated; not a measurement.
{"formula": "Ag2Al2SeS3", "space_group": "C2", "property": "large polarons", "method": {"name": "r²SCAN, by Fröhlich's model and Feynman's solution of it, from the band masses, the Born charges and the vibrations at Γ", "program": "dft", "known_error": "In our tests on six simple semiconductors and halides, the electrons' coupling lay within 20% of the value that follows from measurements in five (listed by Devreese, arXiv:cond-mat/0004497) and was half of it in CuCl (whose measured phonon we took from memory), and holes, edges of d or f bands and compounds of Pb, Bi or Po weren't tested."}, "notes": ["Spin–orbit coupling is left out. Where the edge is made of the p, d or f levels of Se, it can change a mass severalfold, and the other values change with the mass.", "Masses are in electron masses, at the polar phonons' energy from each band edge, and α is the Fröhlich coupling. The model leaves out short-range forces, which can trap a carrier whatever its α.", "Here k is in the reciprocal vectors of the cell that is given.", "The remaining notes are on the crystal's structure and ground state.", "r²SCAN puts Cu's and Ag's filled d levels too high, so such a compound's gap is typically 0.6 to 1.1 eV too narrow, and can close."], "values": {"electron_frohlich_coupling": 0.508, "electron_polaron_binding_meV": 20, "electron_polaron_mass_m_e": 0.25, "hole_frohlich_coupling": null, "hole_polaron_binding_meV": null, "hole_polaron_mass_m_e": null, "mean_longitudinal_polar_phonon_meV": 40}, "structure": {"cell": {"a": 11.923, "b": 5.751, "c": 5.847, "beta": 118.54}, "sites": [["Ag", "4c", 0.134, 0, 0.8711], ["Al", "4c", 0.127, 0.5176, 0.3822], ["Se", "2a", 0, 0.2956, 0], ["S", "2b", 0, 0.7198, 0.5], ["S", "4c", 0.2508, 0.2668, 0.7026]], "relaxed_in": "r²SCAN", "starting_structure": "a calculated one from the Open Quantum Materials Database"}, "ground_state": {"method": "r²SCAN", "program": "dft", "energy_above_hull_meV_per_atom": 3, "magnetic_order": "none"}, "notes_on_the_results": {"notes": ["ε∞ is 5.48 and ε₀ is 7.88, and 1/ε∞ − 1/ε₀, as a mean over directions, is 0.0556. The longitudinal polar modes that screen most lie between 14 and 60 meV. One mean stands for them only roughly.", "Electrons, at Γ: the conductivity mass is 0.23, and α uses ⟨√m⟩² = 0.23. Summed over the polar modes, α is 0.51, and with a mean phonon of 40 meV the length √(ħ/2mω) is 20.5 Å. The polaron is bound by 20.5 meV, and its mass is 0.25.", "Holes, at a point near k = (0.56, 0, −0.6): the conductivity mass is 1.3, and α uses ⟨√m⟩² = 1.3. Summed over the polar modes, α is 1.22, and with a mean phonon of 40 meV the length √(ħ/2mω) is 8.6 Å. The polaron is bound by 49.7 meV, and its mass is 1.6. None of these numbers for the holes counts as a value, since in r²SCAN another valley, or a flat stretch of the band, lies within 0.05 eV of their edge, and the model leaves that out."]}, "run_times": {"this_property": ["r²SCAN DFPT Γ-point phonons, permittivity and Born charges with their ground state (8 atoms, 96 k-points, 192-point k-mesh for the field's response in a reduced basis): 3.8 min on 16 vCPUs (AMD EPYC).", "r²SCAN single point with band energies, 5 runs (8 atoms, 60 k-points): from 11 s (bands at 1 k-point) to 34 s (bands at 105 k-points) on 4 vCPUs (AMD EPYC), summing to 1.8 min.", "r²SCAN single point with band energies (8 atoms, 60 k-points, bands at 197 k-points): 7 s on 16 vCPUs (AMD EPYC).", "Together these used 70 vCPU-minutes."]}}